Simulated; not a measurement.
{"formula": "KMgP3O9", "space_group": "P-6c2", "property": "Bader charges", "method": {"name": "r²SCAN, with Bader's analysis of the density", "program": "our DFT code", "known_error": "In our tests on over 100 crystals, our DFT code's and VASP's mean charges of an element differed by 0.01 e in the median, and by about 0.3 e at most, in perchlorates, where our DFT code's match a calculation with all the electrons."}, "notes": ["A Bader charge is not an oxidation state: in a salt it's usually smaller, and in an alloy it also counts how the atoms share the space.", "Our own script averages the atoms' charges, and gives any maximum of the density on a bond between two like atoms of a non-metal or metalloid to those atoms.", "The remaining notes are on the crystal's structure and ground state.", "A real form can lie above another if it is made at high pressure or temperature. DFT can also misrank two forms, as r²SCAN puts rutile above anatase, and hcp Co above bcc.", "The gap in r²SCAN is typically 20 to 30% too narrow, by our tests."], "structure": {"cell": {"a": 6.623, "c": 9.822}, "sites": [["K", "2a", 0, 0, 0], ["Mg", "2c", "1/3", "2/3", 0], ["P", "6k", 0.4416, 0.049, 0.25], ["O", "6k", 0.4275, 0.2839, 0.25], ["O", "12l", 0.0741, 0.4115, 0.12]], "relaxed_in": "r²SCAN", "starting_structure": "a measured one from the Crystallography Open Database"}, "values": {"mean_charges_e": {"K": 0.9, "Mg": 1.8, "P": 3.88, "O": -1.59}, "mean_basin_volumes_Å3": {"K": 20.2, "Mg": 4.7, "P": 2.9, "O": 16.5}}, "ground_state": {"method": "r²SCAN", "program": "our DFT code", "energy_above_hull_meV_per_atom": 6, "magnetic_order": "none"}, "notes_on_the_results": {"notes": ["The basins leave out 2% of the cell, where the density is under 0.001 electrons per bohr³.", "The remaining notes are on the crystal's structure and ground state.", "The crystal lies 6 meV per atom above another structure of this formula, one from our own calculations in space group R3."]}, "run_times": {"this_property": ["Our DFT code, r²SCAN single point with Bader charges (28 atoms, 144 k-points): 65 s on 4 vCPUs (AMD EPYC)."]}}